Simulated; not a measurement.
{"material": "amorphous SiO₂/largely crystalline HfO₂ with an oxide layer of 50% Ge and 50% Y", "family": "dipole layers between amorphous silica and largely crystalline hafnia", "design": {"dopant": "Y", "codopant": "Ge", "share": 50}, "added_cations_1e14_per_cm2": {"Ge": 3.63, "Y": 3.63}, "method": "Learned potentials made this structure. NEP89 quenched the two films, and PET-MAD relaxed them, and then, with every mass set to 25 u, melted the middle of the stack at 5000 K, held it at 3200 K for 4.5 ps, cooled it to 1400 K in 9 ps and then to 100 K, and relaxed it. r²SCAN at 500 eV (PAW, Γ point, dipole correction) then relaxed it for up to 12 steps, towards 0.12 eV/Å. Atoms tagged 0 stayed where the potentials put them, and those tagged 2 moved as one body. The undoped stacks' and crystalline oxides' values were calculated beforehand in the DFT code, with the same PAW files. A threshold shift is the vacuum step of a blank, which is the same stack with a layer of HfO₂, less this stack's.", "check_against_measurements": "This method missed its check: for six elements, differences between mean shifts were 0.32 V off, where 0.25 was allowed and predicting no change gives 0.44. That supports a large change's direction, and not its size. The other quantities are unchecked. No measured shift was compared for Ge. Measured with Y alone, in other stacks: −0.14 V for 0.1 nm of its oxide, and −0.22 V for 0.7 nm (Zheng et al., IEEE Transactions on Electron Devices, 2022).", "limits": "There is no silicon channel, gate metal or fixed charge, and the layer was put at the interface by hand. The potentials have no explicit long-range electrostatics. PET-MAD's energies favour large dipoles more than r²SCAN's do, so it probably exaggerates differences between layers. The slab's free faces can set its gap. The melt's height is fixed by an assumed volume for each oxide, which the added thickness mostly repeats.", "note": "This is one small glass. Its step scatters from glass to glass by 0.6 to 1.2 V, depending on the layer, so only the mean of many is a prediction. A state's shares are as the DFT code divides it among the atoms, and another division would give other shares.", "zero_of_the_shifts": "The blank only adds HfO₂ to HfO₂, which should shift nothing, yet its vacuum step lies 0.26 ± 0.05 V from that of the stack with no layer, for an unknown cause. So the zero of these shifts is unsure by about that much, and those from the blank were mostly more negative than the measured ones. This layer's mean shift is negative from the blank and positive from the stack with no layer, so the calculation doesn't show which way it moves a threshold.", "threshold_shift_of_all_cells_V": {"mean": -0.162, "standard_error": 0.073, "cells": 127, "mean_from_the_stack_with_no_layer": 0.098}, "r2SCAN": {"vacuum_step_hafnia_less_silica_eV": -0.977, "slab_gap_eV": 4.141, "highest_filled_state_shares": {"Si": 0.01, "O": 0.95, "Hf": 0.03, "Ge": 0.0, "Y": 0.01}, "lowest_empty_state_shares": {"Si": 0.09, "O": 0.61, "Hf": 0.02, "Ge": 0.22, "Y": 0.05}, "threshold_shift_V": -0.442, "largest_force_left_eV_per_angstrom": 0.091, "dopants": {"Ge": {"effective_coordination_number": 4.18, "oxygen_bond_angstrom": 1.77, "share_of_its_oxygens_on_Si": 0.47, "share_of_its_oxygens_on_Hf": 0.27}, "Y": {"effective_coordination_number": 4.83, "oxygen_bond_angstrom": 2.242, "share_of_its_oxygens_on_Si": 0.41, "share_of_its_oxygens_on_Hf": 0.65}}, "Si_O_Si_bridges": 42, "oxygens_on_one_Si": 12, "O_O_bonds": 0}, "structure_from_the_learned_potentials": {"cell_angstrom": [10.5, 10.5, 29.0], "elements": "Si O O Si Si Si Si O O Si Si O Si O O O O O O Si O O Si O O O O Si O Si O Si O O O O O O Si O O O Si O Si O Si Si O Si O Si Si O O Si O O O O O O O Si O Si O O O O O O O O O Hf Hf Hf O O O Hf O Hf O Hf O Hf Hf Hf O O O Hf O O Hf Hf O O Hf Hf O O O Hf O O Hf O O Hf O O O O O Hf Hf O O Hf O O Hf O O Hf Hf O O O O O O O O O O O Hf O O O O O O O Ge Y Y O O O Ge O Y O O O O Ge O Ge O Y", "tags": "0001100000110101011101100110010111110111010011111000110111100100101010101212122222122221221121121121212111221112112121221122122221112112112111221111111111111111111111", "positions_angstrom": [[0.76, 0.581, 5.767], [4.452, 4.374, 7.933], [8.65, 3.185, 6.656], [6.18, 1.959, 13.045], [10.381, 5.251, 15.138], [4.683, 7.5, 6.467], [5.706, 1.906, 5.86], [0.191, 9.733, 6.474], [2.17, 0.05, 5.115], [8.631, 1.666, 6.067], [6.593, 5.863, 10.096], [5.127, 6.231, 9.557], [9.533, 9.768, 7.616], [3.376, 6.76, 15.349], [4.379, 6.017, 5.854], [3.591, 6.028, 13.115], [1.183, 1.844, 6.692], [3.946, 1.607, 9.47], [9.352, 6.444, 15.421], [9.702, 0.605, 10.395], [5.341, 3.475, 5.595], [7.943, 8.211, 13.059], [8.761, 3.683, 10.093], [3.704, 10.429, 7.37], [3.813, 7.754, 7.822], [1.838, 1.069, 13.696], [1.829, 9.432, 15.405], [9.352, 4.511, 7.26], [2.787, 3.875, 5.956], [2.724, 5.53, 14.407], [4.206, 8.718, 5.476], [8.6, 4.111, 13.09], [10.079, 10.154, 9.121], [9.26, 4.076, 11.607], [8.553, 10.315, 11.235], [2.671, 2.386, 11.665], [7.197, 1.58, 5.317], [5.848, 9.06, 11.684], [3.233, 4.37, 9.013], [7.224, 4.333, 10.002], [8.646, 0.603, 7.31], [4.006, 3.996, 10.383], [1.56, 3.396, 6.904], [2.054, 3.38, 8.449], [3.752, 7.017, 9.261], [5.005, 2.096, 14.114], [4.305, 7.257, 13.99], [4.057, 2.462, 10.836], [3.44, 8.098, 10.412], [7.62, 7.162, 7.615], [9.89, 1.242, 5.074], [4.726, 0.668, 8.4], [7.096, 6.799, 13.064], [5.462, 2.042, 11.583], [8.622, 8.436, 7.612], [1.968, 0.987, 12.089], [7.486, 6.85, 9.186], [5.296, 10.015, 9.382], [8.02, 5.552, 13.453], [9.582, 4.357, 8.856], [0.354, 4.46, 6.625], [3.208, 10.454, 11.694], [4.675, 0.869, 5.14], [4.265, 4.461, 6.309], [0.564, 0.765, 11.29], [3.661, 10.243, 5.744], [2.614, 5.863, 9.198], [8.454, 5.859, 7.031], [9.521, 0.004, 14.686], [5.608, 1.663, 7.477], [9.022, 2.061, 10.016], [6.298, 7.531, 6.728], [4.781, 3.133, 18.155], [6.473, 1.489, 23.924], [2.402, 1.521, 20.108], [5.035, 1.488, 22.398], [8.59, 3.395, 19.819], [10.29, 4.983, 22.394], [6.147, 10.237, 22.111], [8.918, 4.982, 23.862], [3.621, 6.743, 21.919], [10.285, 1.488, 22.395], [0.426, 1.019, 16.73], [5.032, 8.489, 22.404], [3.619, 10.241, 21.916], [7.62, 10.236, 23.496], [8.879, 3.228, 21.911], [3.525, 6.526, 19.809], [7.623, 6.736, 23.496], [7.623, 3.233, 23.494], [2.252, 10.06, 18.441], [7.545, 8.566, 16.344], [3.661, 8.493, 23.876], [8.649, 6.842, 19.779], [7.427, 6.627, 17.783], [8.873, 6.738, 21.911], [3.694, 10.358, 19.792], [8.638, 10.191, 19.816], [1.221, 8.488, 23.923], [10.046, 5.092, 20.267], [2.37, 6.738, 23.5], [0.805, 4.933, 18.588], [6.156, 3.236, 22.103], [10.146, 3.147, 18.619], [7.613, 1.544, 20.141], [3.462, 3.226, 19.754], [0.906, 3.236, 22.103], [6.478, 4.984, 23.924], [4.742, 3.006, 15.996], [4.004, 8.734, 13.572], [2.26, 4.865, 20.096], [2.372, 3.236, 23.497], [7.384, 8.518, 19.505], [2.06, 3.208, 18.174], [0.899, 6.738, 22.11], [4.848, 6.797, 18.222], [0.897, 10.239, 22.11], [6.034, 8.404, 17.794], [2.368, 10.239, 23.5], [8.913, 8.488, 23.866], [7.998, 0.312, 17.953], [6.301, 1.554, 18.55], [3.663, 1.488, 23.872], [3.628, 3.234, 21.914], [6.131, 4.995, 18.233], [6.148, 6.739, 22.112], [1.226, 4.985, 23.923], [10.284, 8.488, 22.396], [5.039, 4.985, 22.399], [9.855, 8.531, 20.28], [2.087, 6.658, 18.388], [4.212, 8.435, 20.244], [8.869, 10.238, 21.909], [10.198, 8.714, 16.901], [7.496, 5.149, 19.936], [6.473, 8.487, 23.926], [3.191, 1.666, 16.132], [10.198, 1.042, 20.124], [1.22, 1.491, 23.925], [6.115, 1.547, 16.434], [0.997, 1.473, 18.662], [9.75, 3.952, 14.269], [3.667, 4.987, 23.868], [8.913, 1.483, 23.869], [0.54, 4.56, 16.429], [6.838, 0.446, 13.404], [4.83, 4.945, 20.107], [9.836, 6.496, 18.146], [4.393, 9.48, 10.838], [1.424, 2.57, 15.431], [3.701, 0.003, 14.759], [5.883, 6.936, 14.112], [6.587, 6.378, 11.604], [5.367, 10.205, 18.618], [0.233, 9.996, 15.79], [3.061, 4.073, 14.99], [2.656, 8.259, 17.036], [7.441, 2.97, 13.201], [4.626, 9.043, 16.417], [7.352, 3.325, 18.224], [1.129, 5.743, 14.201], [7.364, 9.651, 12.267], [4.894, 1.595, 20.235], [8.908, 7.397, 16.822], [5.73, 4.682, 16.313], [7.696, 0.176, 15.788]]}, "structure_after_r2SCAN": {"cell_angstrom": [10.5, 10.5, 29.0], "elements": "Si O O Si Si Si Si O O Si Si O Si O O O O O O Si O O Si O O O O Si O Si O Si O O O O O O Si O O O Si O Si O Si Si O Si O Si Si O O Si O O O O O O O Si O Si O O O O O O O O O Hf Hf Hf O O O Hf O Hf O Hf O Hf Hf Hf O O O Hf O O Hf Hf O O Hf Hf O O O Hf O O Hf O O Hf O O O O O Hf Hf O O Hf O O Hf O O Hf Hf O O O O O O O O O O O Hf O O O O O O O Ge Y Y O O O Ge O Y O O O O Ge O Ge O Y", "tags": "0001100000110101011101100110010111110111010011111000110111100100101010101212122222122221221121121121212111221112112121221122122221112112112111221111111111111111111111", "positions_angstrom": [[0.76, 0.581, 5.767], [4.452, 4.374, 7.933], [8.65, 3.185, 6.656], [6.153, 1.803, 13.039], [10.343, 4.919, 15.172], [4.683, 7.5, 6.467], [5.706, 1.906, 5.86], [0.191, 9.733, 6.474], [2.17, 0.05, 5.115], [8.631, 1.666, 6.067], [6.592, 5.811, 10.066], [5.124, 6.19, 9.537], [9.533, 9.768, 7.616], [3.375, 6.44, 15.367], [4.379, 6.017, 5.854], [3.581, 5.657, 13.158], [1.183, 1.844, 6.692], [3.898, 1.566, 9.466], [9.316, 6.102, 15.477], [9.707, 0.558, 10.392], [5.341, 3.475, 5.595], [7.903, 8.075, 13.06], [8.754, 3.628, 10.063], [3.704, 10.429, 7.37], [3.813, 7.754, 7.822], [1.797, 0.864, 13.714], [1.74, 9.074, 15.429], [9.352, 4.511, 7.26], [2.787, 3.875, 5.956], [2.715, 5.19, 14.466], [4.206, 8.718, 5.476], [8.57, 3.96, 13.061], [10.095, 10.129, 9.109], [9.24, 3.984, 11.582], [8.575, 10.235, 11.229], [2.66, 2.293, 11.707], [7.197, 1.58, 5.317], [5.859, 8.984, 11.665], [3.238, 4.348, 9.026], [7.219, 4.282, 9.938], [8.646, 0.603, 7.31], [3.982, 3.933, 10.399], [1.56, 3.396, 6.904], [2.054, 3.38, 8.449], [3.758, 6.993, 9.252], [4.992, 1.888, 14.121], [4.264, 6.94, 13.984], [4.026, 2.394, 10.852], [3.454, 8.077, 10.394], [7.62, 7.162, 7.615], [9.89, 1.242, 5.074], [4.726, 0.668, 8.4], [7.08, 6.648, 13.057], [5.425, 1.926, 11.58], [8.622, 8.436, 7.612], [1.966, 0.884, 12.113], [7.476, 6.836, 9.183], [5.319, 10.022, 9.379], [8.029, 5.415, 13.423], [9.582, 4.357, 8.856], [0.354, 4.46, 6.625], [3.231, 10.362, 11.744], [4.675, 0.869, 5.14], [4.265, 4.461, 6.309], [0.569, 0.714, 11.283], [3.661, 10.243, 5.744], [2.619, 5.842, 9.201], [8.454, 5.859, 7.031], [9.415, -0.389, 14.748], [5.608, 1.663, 7.477], [9.017, 2.003, 9.979], [6.298, 7.531, 6.728], [4.66, 2.741, 18.2], [6.289, 1.05, 23.979], [2.243, 1.102, 20.164], [4.851, 1.049, 22.453], [8.455, 2.955, 19.869], [10.107, 4.545, 22.449], [5.964, 9.798, 22.166], [8.734, 4.543, 23.917], [3.438, 6.305, 21.974], [10.101, 1.049, 22.45], [0.336, 0.62, 16.778], [4.849, 8.05, 22.459], [3.436, 9.802, 21.97], [7.437, 9.798, 23.551], [8.696, 2.789, 21.966], [3.383, 6.105, 19.844], [7.439, 6.297, 23.551], [7.44, 2.794, 23.549], [2.136, 9.644, 18.476], [7.471, 8.149, 16.394], [3.478, 8.054, 23.931], [8.509, 6.407, 19.838], [7.337, 6.215, 17.838], [8.69, 6.299, 21.966], [3.545, 9.932, 19.847], [8.47, 9.756, 19.879], [1.037, 8.05, 23.978], [9.892, 4.66, 20.313], [2.187, 6.299, 23.555], [0.674, 4.523, 18.633], [5.972, 2.797, 22.158], [10.019, 2.728, 18.669], [7.443, 1.102, 20.191], [3.315, 2.801, 19.789], [0.723, 2.797, 22.158], [6.295, 4.545, 23.979], [4.688, 2.646, 16.034], [3.932, 8.402, 13.528], [2.104, 4.438, 20.127], [2.188, 2.797, 23.552], [7.229, 8.087, 19.571], [1.93, 2.766, 18.186], [0.716, 6.299, 22.165], [4.749, 6.41, 18.292], [0.714, 9.8, 22.164], [5.933, 7.997, 17.824], [2.184, 9.8, 23.555], [8.73, 8.049, 23.921], [7.831, -0.14, 17.999], [6.15, 1.128, 18.596], [3.48, 1.05, 23.927], [3.445, 2.796, 21.97], [6.012, 4.583, 18.308], [5.964, 6.3, 22.167], [1.043, 4.546, 23.978], [10.101, 8.05, 22.451], [4.856, 4.546, 22.454], [9.698, 8.097, 20.335], [1.996, 6.225, 18.378], [4.023, 8.007, 20.299], [8.686, 9.8, 21.964], [10.127, 8.315, 16.966], [7.351, 4.717, 19.995], [6.29, 8.048, 23.981], [3.152, 1.281, 16.15], [10.028, 0.616, 20.169], [1.037, 1.052, 23.98], [6.01, 1.147, 16.468], [0.852, 1.056, 18.73], [9.696, 3.699, 14.23], [3.483, 4.548, 23.923], [8.73, 1.044, 23.924], [0.44, 4.173, 16.465], [6.852, 0.313, 13.383], [4.669, 4.521, 20.163], [9.734, 6.09, 18.216], [4.419, 9.444, 10.826], [1.375, 2.22, 15.56], [3.59, -0.35, 14.747], [5.861, 6.7, 14.104], [6.569, 6.272, 11.587], [5.215, 9.77, 18.68], [0.13, 9.598, 15.848], [3.006, 3.74, 15.084], [2.58, 7.879, 17.066], [7.389, 2.847, 13.132], [4.565, 8.678, 16.42], [7.222, 2.894, 18.29], [1.122, 5.438, 14.297], [7.391, 9.535, 12.253], [4.73, 1.175, 20.274], [8.825, 7.001, 16.891], [5.668, 4.313, 16.379], [7.569, -0.236, 15.827]]}, "run_times": ["melt and quench of 2 cells with the learned potential PET-MAD, 64 runs (166 atoms): 2,985 to 5,822 s each on 4 vCPUs (AMD EPYC, Intel Xeon).", "r²SCAN relaxation, 128 runs (166 atoms): 103 to 894 s each on 16 vCPUs (AMD EPYC, Intel Xeon).", "HSE06 single point, 4 runs (166 atoms): 470 to 863 s each on 16 vCPUs (AMD EPYC, Intel Xeon)."]}